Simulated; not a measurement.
{"formula": "La3PtGa5O14", "space_group": "P321", "property": "band gap under pressure", "method": {"name": "r²SCAN, from cells of slightly less and more volume with the shape and atoms relaxed, at 0 K", "program": "dft", "known_error": "In our tests of r²SCAN on nine mostly stiff crystals without moments, the gap's dE/d ln V was on average 1.0 eV from the measured one and its dE/dP 7 meV per GPa, though a soft crystal's error per GPa can be many times that."}, "notes": ["The slopes leave out spin–orbit coupling, which can change them.", "The remaining notes are on the crystal's structure and ground state.", "In our tests on compounds of Rh, Ir, Pd, Pt or Au with oxygen or a halogen, the gap in r²SCAN was typically 30 to 50% narrower than HSE06's, which may itself be too wide.", "With spin–orbit coupling a gap in r²SCAN is usually too narrow, so it needn't be nearer the real one than the gap without."], "structure": {"cell": {"a": 8.234, "c": 5.187}, "sites": [["La", "3e", 0.422, 0, 0], ["Pt", "1a", 0, 0, 0], ["Ga", "2d", "1/3", "2/3", 0.4695], ["Ga", "3f", 0.7567, 0, 0.5], ["O", "2d", "1/3", "2/3", 0.8178], ["O", "6g", 0.0833, 0.2217, 0.7605], ["O", "6g", 0.1472, 0.6893, 0.3044]], "relaxed_in": "r²SCAN", "starting_structure": "a guess, made by putting other elements into another crystal's structure, and relaxing or resizing it with learned potentials"}, "values": {"gap_slope_with_pressure_meV_per_GPa": 13.0, "gap_slope_with_log_volume_eV": -1.84, "least_direct_gap_slope_with_log_volume_eV": -2.04, "hydrostatic_bulk_modulus_GPa": 142}, "ground_state": {"method": "r²SCAN", "program": "dft", "energy_above_hull_meV_per_atom": 0, "band_gap_eV": 2.81, "band_gap_with_spin_orbit_eV": 2.68, "magnetic_order": "none"}, "notes_on_the_results": {"notes": ["With 2% less and more volume (steps of 0.02 in ln V), and the shape and atoms relaxed, the pressure changes by +2.96 and −2.71 GPa, which is a bulk modulus of 142 GPa. Each 1% of volume changes a by 0.39% and c by 0.21%.", "The r²SCAN gap changes by +36 meV when squeezed and by −37 meV when stretched, so dE/d ln V is −1.84 eV and dE/dP is 13.0 meV per GPa.", "The least direct gap changes by +40 meV when squeezed and by −42 meV when stretched, so its dE/d ln V is −2.04 eV and its dE/dP is 14.4 meV per GPa."]}, "run_times": {"this_property": ["r²SCAN relaxation in a fixed cell, 5 runs (23 atoms, 175 k-points): from 16 s (1 step) to 56 s (6 steps) on 16 vCPUs (AMD EPYC), summing to 3.0 min.", "r²SCAN single point with band energies, 3 runs (23 atoms, 36 k-points, bands at 19 k-points): 40 to 42 s each on 4 vCPUs (Intel Xeon), summing to 2.0 min.", "Together these used 56 vCPU-minutes."]}}